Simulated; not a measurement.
{"formula": "BaYPt2P2", "space_group": "P-3m1", "property": "optical response and colour of a metal", "method": {"name": "r²SCAN", "program": "dft", "known_error": "In our tests on 21 metals, its reflectance near 633 nm missed the measured one by 4 percentage points in the median, but by 19 to 28 in copper, TiN and AuAl₂, and in an earlier test by 38 in VN."}, "notes": ["The spectrum is that of independent particles, without local fields or spin–orbit coupling. The free electrons' damping isn't calculated, but taken as 0.1 eV. The transitions between bands are smeared by 0.1 eV, and their lifetimes, which would smooth peaks and dips, are left out.", "A reflectance is a flat surface's at normal incidence, and the colour is that of its mirror reflection in daylight. They and ε are means over polarisations. The film is free-standing and has that mean ε, and the sunlight is AM1.5G. The sphere is far smaller than the wavelength, and a value for a range is a mean over photon energy. The dip is the lowest clear local minimum from 390 to 750 nm, and its place is only rough.", "The lowest plasmon is taken as the first energy at which ε₁ rises through zero with an ε₂ under 2, or under 5 if that zero is sharp. The strongest peak of energy loss can lie far higher. Over 8 eV ε₁ often grazes zero, so the plasmon can be many eV wide, and another zero could have counted. Its energy hasn't been tested against measurement."], "values": {"unscreened_plasma_energy_of_free_electrons_eV": 3.88, "least_unscreened_plasma_energy_over_polarisations_eV": 0.65, "polarisation_of_plasmon_and_onset": "across c", "lowest_plasmon_eV": 13.29, "interband_onset_eV": null, "reflectance_percent": {"450 nm": 28, "550 nm": 43, "633 nm": 46, "650 nm": 47}, "permittivity_at_633_nm": {"ε1": -1.7, "ε2": 9.4}, "dip_in_reflectance": {"wavelength_nm": 420, "reflectance_percent": 22}, "interband_ε2": {"0.5 eV": 19, "0.75 eV": 19, "1 eV": 26, "1.25 eV": 26, "1.5 eV": 15, "2 eV": 8.9, "3 eV": 4.4, "5 eV": 6.7}, "plasmonic_quality_−ε1/ε2_at_633_nm": 0.18, "colour_CIELAB": {"L*": 71, "a*": -2, "b*": 17, "C*": 17}, "sunlight_absorbed_by_an_opaque_piece_percent": 50, "daylight_through_a_10_nm_film_percent": 50, "width_of_hyperbolic_range_eV": 0.23, "absorption_of_a_small_sphere_in_water_um2_per_um3": {"400 to 700 nm": 24, "700 to 1350 nm": 6.4}, "mean_interband_ε2_from_800_to_2500_nm": 22}, "structure": {"cell": {"a": 4.148, "c": 8.675}, "sites": [["Ba", "1a", 0, 0, 0], ["Y", "1b", 0, 0, 0.5], ["Pt", "2d", "1/3", "2/3", 0.2824], ["P", "2d", "1/3", "2/3", 0.723]], "relaxed_in": "r²SCAN", "starting_structure": "a guess, made by putting other elements into a structure that a learned potential had relaxed, and scaling its cell"}, "ground_state": {"method": "r²SCAN", "program": "dft", "energy_above_hull_meV_per_atom": 16, "magnetic_order": "none"}, "notes_on_the_results": {"notes": ["The free electrons' plasma energy is 3.88 eV (4.7 across c and 0.6 along c). The plasmon is given for light polarised across c, where the crystal conducts best. That polarisation's ε₁ first rises through zero at 2.76 eV, but with an ε₂ of 4.3 that is too damped to count as a plasmon. With such a loss a zero counts only if its width is under a fifth of its energy, and this one's width is 0.91 eV. The lowest zero that is sharp, or has little loss, is the plasmon at 13.29 eV.", "Up to 8 eV, the mean ε₂ of the transitions between bands has local peaks of 29 at 1.1 eV and 9.9 at 4.1 eV. For light polarised across c, the ε₂ of the transitions between bands is already over 1 at 0.3 eV, the lowest energy that is looked at, so no onset is given. A clear window, in which it stays under 1 just above the plasmon, is looked for only where the plasmon lies under 5 eV.", "At 633 nm, by axis, ε is −4.4 + 10i across c and 3.6 + 7.2i along c. Depending on the polarisation, it reflects 54% across c and 30% along c, a contrast of 23 points by the unrounded values.", "Between 0.5 and 5 eV, a small sphere of it in water absorbs with its most prominent peak at 2.68 eV, where its cross-section for each volume is 34 μm² per μm³ and ε is −0.60 + 4.9i for the polarisation that absorbs most. By 5 eV that cross-section has risen further, to 55. The sphere's plasmon needs ε₁ near −3.5 and a small ε₂.", "From 0.3 eV, the lowest energy that is looked at, to 0.53 eV the crystal is hyperbolic: ε₁ is negative for one polarisation and positive for another, and in both larger in size than ε₂. The loss matters least at 0.31 eV, where ε is −170 + 91i across c and 14 + 7.7i along c. Its upper end is set by the negative ε₁, and just beyond it ε is −40 + 42i across c."]}, "run_times": {"this_property": ["r²SCAN single point with independent-particle optics (6 atoms, 540 k-points, 92 bands, k·p interpolation between the k-points): 40 s on 4 vCPUs (AMD EPYC)."]}}